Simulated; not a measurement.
{"title": "Al in place of Ge, by its depth in H-covered Ge(001)-2×1", "sort": "surface segregation", "process": "epitaxy on Ge from the vapour, or its doping, pretreatment or contamination", "equation": "Al (deep) + Ge (shallow) → Al (shallow) + Ge (deep)", "surface": "H-covered Ge(001)-2×1: rows of dimers, four to a cell. Each dangling bond bears H.", "series": [{"series": "surface segregation, as the dopant changes (crystal: Ge; face: (001)-2×1; cover: H; in a cell of four dimers)", "what_changes": "the dopant", "here": "Al"}, {"series": "surface segregation, as the crystal changes (dopant: Al; face: (001)-2×1; cover: H)", "what_changes": "the crystal", "here": "Ge, in a cell of four dimers"}, {"series": "surface segregation, as the cover changes (dopant: Al; crystal: Ge; face: (001)-2×1; in a cell of four dimers)", "what_changes": "the cover", "here": "H"}, {"series": "surface segregation, as the face changes (dopant: Al; crystal: Ge; cover: H)", "what_changes": "the face", "here": "(001)-2×1, in a cell of four dimers"}], "method": {"slab": "The slab has 14 atomic layers, and was built at the bulk's r²SCAN+rVV10 lattice constants. Its lowest two layers are held, as is the underside's ending of H. The top's reconstruction and cover were chosen, and weren't tested against others. The dopant was relaxed from the lattice's sites. No other form, such as an interstitial, was searched for. For this record DFT relaxed all but the 32 held atoms of the slab's 136 (AlGe₁₁₁H₂₄), in a periodic cell of 11.31 by 11.31 Å at 90° (1.28 nm²) that is 32.5 Å high.", "dft": "Plane-wave PAW DFT in our DFT code, with a cutoff of 510 eV (around which the plane waves fade out), a 2×2 mesh of k-points shifted from Γ by 0.5 and 0.5 of a step, Gaussian smearing of 0.02 eV and a dipole correction. Each gas is one molecule in a box, at the same cutoff. Structures were converged on r²SCAN+rVV10's own forces, to 0.03 eV/Å unless a doubt says otherwise, by our optimiser, in which a learned potential only chooses the next point. Each energy is then a single point with a search for lower electronic states, magnetic ones included. The values in HSE06-D3(BJ), rev-vdW-DF2 and RPBE are such single points on r²SCAN+rVV10's structures, and not those methods' own minima or saddles. RPBE has no dispersion term, so can put a state that dispersion binds, as it does a large adsorbed molecule, far too high.", "search": "Each slab was relaxed by DFT from the built lattice, with no search for rebuilt forms, so a lower form may exist."}, "known_errors": ["This sort of step missed our check against measurements. Against 6 measured segregation enthalpies on Si(001) and Ge(001), r²SCAN+rVV10 was off by 0.29 eV on average (53% of their mean size), and too low in 4. On the same structures the error was 0.30 eV (53%) in HSE06-D3(BJ), 0.26 eV (47%) in rev-vdW-DF2, 0.28 eV (51%) in RPBE. Of 9 differences over 0.3 eV between those cases, r²SCAN+rVV10 had the right sign in 8, and was off by 0.39 eV (72%) on average. The references are all one laboratory's, from growth that may not have reached equilibrium, and no compound was checked.", "On our structures, mostly of non-metals, VASP's single points repeated 133 of r²SCAN+rVV10's barriers to 0.008 eV on average (1% of their mean size), and 159 reaction energies to 0.012 eV (1%). A finer k-mesh moved such values by under 0.01 eV on average (under 1%), and by 0.17 eV at most.", "Segregation energies can depend more on the k-mesh than that average, where the dopant gives a carrier. A dopant can also give its carrier to the surface's own states, and its energy then needn't have levelled off by the deep reference's layer.", "Energies are electronic ones, extrapolated to no smearing, with no zero-point, thermal or entropy terms and no spin–orbit coupling. They hold for this slab and coverage, and the slab's size wasn't varied for this case."], "values": [{"quantity": "segregation energy to the top atomic layer", "definition": "The neutral slab's energy with the Al atom there, less that with it in the ninth atomic layer, so it's negative where the shallower site is favoured. There is one Al atom to 128 Å² of the face, so neither state is the dilute bulk's. In a covered site the Al atom starts bonded to that site's H.", "eV": {"r²SCAN+rVV10": 0.08, "HSE06-D3(BJ)": 0.09, "rev-vdW-DF2": 0.03, "RPBE": 0.03}, "agreement": "The slab's 3 methods with dispersion agree on the sign, and span 0.06 eV."}, {"quantity": "segregation energy to the second atomic layer", "definition": "As for the value before, at this site.", "eV": {"r²SCAN+rVV10": 0.09, "HSE06-D3(BJ)": 0.09, "rev-vdW-DF2": 0.09, "RPBE": 0.08}, "agreement": "The slab's 3 methods with dispersion agree on the sign, and span 0.00 eV. RPBE, without dispersion, has the same sign as r²SCAN+rVV10."}, {"quantity": "segregation energy to the third atomic layer (between the dimer rows)", "definition": "As for the value before, at this site.", "eV": {"r²SCAN+rVV10": -0.2, "HSE06-D3(BJ)": -0.2, "rev-vdW-DF2": -0.17, "RPBE": -0.17}, "agreement": "The slab's 3 methods with dispersion agree on the sign, and span 0.03 eV, or 15% of r²SCAN+rVV10's value. RPBE, without dispersion, has the same sign as r²SCAN+rVV10."}, {"quantity": "segregation energy to the third atomic layer (under a dimer row)", "definition": "As for the value before, at this site.", "eV": {"r²SCAN+rVV10": 0.32, "HSE06-D3(BJ)": 0.31, "rev-vdW-DF2": 0.3, "RPBE": 0.28}, "agreement": "The slab's 3 methods with dispersion agree on the sign, and span 0.02 eV, or 6% of r²SCAN+rVV10's value. RPBE, without dispersion, has the same sign as r²SCAN+rVV10."}, {"quantity": "segregation energy to the fourth atomic layer (between the dimer rows)", "definition": "As for the value before, at this site.", "eV": {"r²SCAN+rVV10": -0.05, "HSE06-D3(BJ)": -0.05, "rev-vdW-DF2": -0.04, "RPBE": -0.05}, "agreement": "The slab's 3 methods with dispersion agree on the sign, and span 0.01 eV. RPBE, without dispersion, has the same sign as r²SCAN+rVV10."}, {"quantity": "segregation energy to the fourth atomic layer (under a dimer row)", "definition": "As for the value before, at this site.", "eV": {"r²SCAN+rVV10": 0.2, "HSE06-D3(BJ)": 0.2, "rev-vdW-DF2": 0.18, "RPBE": 0.17}, "agreement": "The slab's 3 methods with dispersion agree on the sign, and span 0.02 eV, or 10% of r²SCAN+rVV10's value. RPBE, without dispersion, has the same sign as r²SCAN+rVV10."}, {"quantity": "segregation energy to the sixth atomic layer", "definition": "As for the value before, at this site.", "eV": {"r²SCAN+rVV10": 0.02, "HSE06-D3(BJ)": 0.01, "rev-vdW-DF2": 0.01, "RPBE": 0.01}, "agreement": "The slab's 3 methods with dispersion agree on the sign, and span 0.01 eV."}, {"quantity": "segregation energy to the top atomic layer, with that site's H gone to the gas as ½ H₂", "definition": "The energy of the slab with a bare Al atom in its top layer and of half a H₂ molecule, less that of the wholly covered slab with the Al atom in the ninth atomic layer.", "eV": {"r²SCAN+rVV10": 0.31, "HSE06-D3(BJ)": 0.09, "rev-vdW-DF2": 0.43, "RPBE": 0.42}, "agreement": "The slab's 3 methods with dispersion agree on the sign, and span 0.34 eV, or 110% of r²SCAN+rVV10's value. RPBE, without dispersion, has the same sign as r²SCAN+rVV10."}], "notes": ["In HSE06-D3(BJ) the total moment of 8 of the states doesn't fit the number of electrons, since levels are partly filled over the k-points. A state with a gap may lie lower in that method."], "states": {"about": "All of these are r²SCAN+rVV10's, unless a key names another method. An atom's number is its place in the cell, and a bonded neighbour is any atom within about 1.3 times the sum of the covalent radii, which at a saddle can be a mere contact. Bader's charges are left out where their basins were doubtful, and on a slab with covalent bonds between like atoms, where their signs can mislead. Löwdin's are on another scale, and are too positive by the electrons that their orbitals miss, as their mean shows. A slab's gap and edges are those of the whole thin slab at its k-points, surface states and underside included, so they aren't the material's own. Those points omit Γ, so they can overstate even the slab's gap, and serve only to compare states. Where a molecule has no bound empty level, its LUMO is a state of its box. The dipole is the whole cell's, and is positive where its positive end is on top.", "each": [{"state": "Al in the top atomic layer", "formula": "AlGe₁₁₁H₂₄", "forms_relaxed_by_dft": 1, "bonded_neighbours_Å": {"Al6": "H135 1.59, Ge13 2.52, Ge12 2.52, Ge8 2.55"}, "loewdin_charges_e": {"Al6": 0.28, "mean of all atoms": 0.03}, "gap_eV": {"r²SCAN+rVV10": 0.0, "HSE06-D3(BJ)": 0.0}, "dipole_e_Å": -0.32, "positions_Å": "Al6 6.17 6.17 25.53; Ge8 7.97 7.97 25.35; Ge12 7.10 4.37 24.04; Ge13 4.37 7.10 24.04; H135 5.74 5.74 27.00"}, {"state": "Al in the second atomic layer", "formula": "AlGe₁₁₁H₂₄", "forms_relaxed_by_dft": 1, "bonded_neighbours_Å": {"Al12": "Ge4 2.47, Ge6 2.47, Ge20 2.48, Ge22 2.49"}, "loewdin_charges_e": {"Al12": 0.16, "mean of all atoms": 0.03}, "gap_eV": {"r²SCAN+rVV10": 0.0, "HSE06-D3(BJ)": 0.0}, "dipole_e_Å": -0.21, "positions_Å": "Ge4 9.06 3.35 25.35; Ge6 6.17 6.23 25.35; Al12 7.13 4.30 24.14; Ge20 5.66 2.84 22.76; Ge22 8.43 5.61 22.48"}, {"state": "Al in the third atomic layer (between the dimer rows)", "formula": "AlGe₁₁₁H₂₄", "forms_relaxed_by_dft": 1, "bonded_neighbours_Å": {"Al20": "Ge9 2.47, Ge12 2.47, Ge26 2.49, Ge27 2.49"}, "loewdin_charges_e": {"Al20": 0.17, "mean of all atoms": 0.03}, "gap_eV": {"r²SCAN+rVV10": 0.0, "HSE06-D3(BJ)": 0.0}, "dipole_e_Å": -0.14, "positions_Å": "Ge9 4.16 1.33 24.03; Ge12 7.16 4.33 24.03; Al20 5.66 2.83 22.76; Ge26 7.05 1.44 21.23; Ge27 4.26 4.22 21.23"}, {"state": "Al in the third atomic layer (under a dimer row)", "formula": "AlGe₁₁₁H₂₄", "forms_relaxed_by_dft": 1, "bonded_neighbours_Å": {"Al22": "Ge30 2.44, Ge28 2.45, Ge14 2.45, Ge12 2.45"}, "loewdin_charges_e": {"Al22": 0.13, "mean of all atoms": 0.03}, "gap_eV": {"r²SCAN+rVV10": 0.0, "HSE06-D3(BJ)": 0.0}, "dipole_e_Å": -0.17, "positions_Å": "Ge12 7.15 4.32 24.01; Ge14 9.82 6.99 24.01; Al22 8.49 5.66 22.44; Ge28 9.90 4.24 21.03; Ge30 7.07 7.07 21.03"}, {"state": "Al in the fourth atomic layer (between the dimer rows)", "formula": "AlGe₁₁₁H₂₄", "forms_relaxed_by_dft": 1, "bonded_neighbours_Å": {"Al27": "Ge38 2.46, Ge35 2.46, Ge21 2.48, Ge20 2.48"}, "loewdin_charges_e": {"Al27": 0.15, "mean of all atoms": 0.03}, "gap_eV": {"r²SCAN+rVV10": 0.0, "HSE06-D3(BJ)": 0.0}, "dipole_e_Å": -0.08, "positions_Å": "Ge20 5.65 2.84 22.72; Ge21 2.84 5.65 22.72; Al27 4.24 4.24 21.25; Ge35 2.87 2.87 19.74; Ge38 5.62 5.62 19.74"}, {"state": "Al in the fourth atomic layer (under a dimer row)", "formula": "AlGe₁₁₁H₂₄", "forms_relaxed_by_dft": 1, "bonded_neighbours_Å": {"Al30": "Ge38 2.42, Ge40 2.42, Ge24 2.44, Ge22 2.44"}, "loewdin_charges_e": {"Al30": 0.13, "mean of all atoms": 0.03}, "gap_eV": {"r²SCAN+rVV10": 0.0, "HSE06-D3(BJ)": 0.0}, "dipole_e_Å": -0.1, "positions_Å": "Ge22 8.49 5.65 22.42; Ge24 5.66 8.49 22.42; Al30 7.07 7.07 21.04; Ge38 5.62 5.62 19.75; Ge40 8.52 8.52 19.75"}, {"state": "Al in the sixth atomic layer", "formula": "AlGe₁₁₁H₂₄", "forms_relaxed_by_dft": 1, "bonded_neighbours_Å": {"Al44": "Ge52 2.43, Ge54 2.45, Ge36 2.46, Ge38 2.46"}, "loewdin_charges_e": {"Al44": 0.14, "mean of all atoms": 0.03}, "gap_eV": {"r²SCAN+rVV10": 0.0, "HSE06-D3(BJ)": 0.0}, "dipole_e_Å": 0.01, "positions_Å": "Ge36 8.44 2.79 19.75; Ge38 5.62 5.61 19.75; Al44 7.05 4.22 18.31; Ge52 5.66 2.83 16.87; Ge54 8.49 5.66 16.95"}, {"state": "Al in the ninth atomic layer", "formula": "AlGe₁₁₁H₂₄", "forms_relaxed_by_dft": 1, "bonded_neighbours_Å": {"Al70": "Ge59 2.43, Ge62 2.44, Ge77 2.46, Ge76 2.46"}, "loewdin_charges_e": {"Al70": 0.14, "mean of all atoms": 0.03}, "gap_eV": {"r²SCAN+rVV10": 0.0, "HSE06-D3(BJ)": 0.0}, "dipole_e_Å": 0.12, "positions_Å": "Ge59 4.24 4.24 15.45; Ge62 7.07 7.07 15.51; Al70 5.67 5.67 14.08; Ge76 7.07 4.25 12.64; Ge77 4.25 7.07 12.64"}, {"state": "Al in the top atomic layer, without that site's H", "formula": "AlGe₁₁₁H₂₃", "forms_relaxed_by_dft": 1, "bonded_neighbours_Å": {"Al6": "Ge12 2.42, Ge13 2.42, Ge8 2.49"}, "loewdin_charges_e": {"Al6": 0.37, "mean of all atoms": 0.03}, "gap_eV": {"r²SCAN+rVV10": 0.98, "HSE06-D3(BJ)": 1.32}, "band_edges_from_the_vacuum_eV": {"r²SCAN+rVV10": {"highest_filled": -4.46, "lowest_empty": -3.48}, "HSE06-D3(BJ)": {"highest_filled": -4.6, "lowest_empty": -3.28}}, "dipole_e_Å": 0.18, "positions_Å": "Al6 6.30 6.30 24.96; Ge8 8.05 8.05 25.28; Ge12 7.15 4.24 24.01; Ge13 4.24 7.15 24.01"}, {"state": "H₂ in the gas", "formula": "H₂", "bonded_neighbours_Å": {"H1": "H2 0.74"}, "loewdin_charges_e": {"H1": 0.04, "mean of all atoms": 0.04}, "homo_lumo_gap_eV": {"r²SCAN+rVV10": 10.91, "HSE06-D3(BJ)": 11.48}}]}, "run_times": ["r²SCAN+rVV10 relaxation in our DFT code, with the learned potential PET-MAD choosing the steps, 8 runs (136 atoms): 209 to 1,038 s each on 32 vCPUs (AMD EPYC, Intel Xeon).", "r²SCAN+rVV10 single point in our DFT code, with a search for lower electronic states, 8 runs (136 atoms): 304 to 446 s each on 32 vCPUs (AMD EPYC 9755).", "r²SCAN+rVV10 relaxation in our DFT code, with the learned potential PET-MAD choosing the steps (135 atoms): 163 s on 16 vCPUs (Intel Xeon).", "r²SCAN+rVV10 single point in our DFT code, with a search for lower electronic states (135 atoms): 494 s on 16 vCPUs (Intel Xeon 6975P-C).", "r²SCAN+rVV10 relaxation of a molecule in our DFT code, with the learned potential PET-MAD choosing the steps (2 atoms): 15 s on 8 vCPUs (AMD EPYC).", "r²SCAN+rVV10 single point of a molecule in our DFT code, with a search for lower electronic states (2 atoms): 18 s on 8 vCPUs (AMD EPYC).", "rev-vdW-DF2 single point in our DFT code, with a search for lower electronic states, 8 runs (136 atoms): 140 to 830 s each on 32 vCPUs (AMD EPYC, AMD EPYC 9755, Intel Xeon).", "RPBE single point in our DFT code, with a search for lower electronic states, 8 runs (136 atoms): 117 to 305 s each on 32 vCPUs (AMD EPYC, AMD EPYC 9755).", "HSE06-D3(BJ) single point in our DFT code, with a search for lower electronic states, 8 runs (136 atoms): 576 to 1,332 s each on 60 vCPUs (AMD EPYC, Intel Xeon).", "rev-vdW-DF2 single point in our DFT code, with a search for lower electronic states (135 atoms): 1,042 s on 16 vCPUs (Intel Xeon).", "RPBE single point in our DFT code, with a search for lower electronic states (135 atoms): 441 s on 16 vCPUs (AMD EPYC 9755).", "HSE06-D3(BJ) single point in our DFT code, with a search for lower electronic states (135 atoms): 813 s on 32 vCPUs (AMD EPYC).", "rev-vdW-DF2 single point of a molecule in our DFT code, with a search for lower electronic states (2 atoms): 9 s on 8 vCPUs (AMD EPYC).", "RPBE single point of a molecule in our DFT code, with a search for lower electronic states (2 atoms): 6 s on 8 vCPUs (AMD EPYC).", "HSE06-D3(BJ) single point of a molecule in our DFT code, with a search for lower electronic states (2 atoms): 9 s on 8 vCPUs (AMD EPYC).", "ωB97M-V single point of a molecule in our DFT code, with a search for lower electronic states (2 atoms): 22 s on 8 vCPUs (AMD EPYC)."]}